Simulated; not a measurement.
{"formula": "La2PdCu3Zn4", "space_group": "P-4m2", "property": "electric field gradients and quadrupole couplings", "method": {"name": "r²SCAN", "program": "our DFT code", "known_error": "In our tests on 74 crystals, 83 quadrupole couplings of various elements lay typically 10% from the measured ones, and within 25% four times in five, though small ones can be far off."}, "notes": ["The gradients are for atoms at rest. Vzz is the tensor's principal value of largest size. A coupling is the size of eQVzz/h, for the isotope's tabulated quadrupole moment Q (Stone, IAEA, INDC(NDS)-0833, 2021). A site's number counts its element's sites in the structure's order.", "The gradient at Pd is what is left of large parts that cancel. In our repeats of gradients over 0.3 × 10²¹ V/m² that passed our other checks, our DFT code's and VASP's sizes differed by over a quarter at 3 of 36 sites of Pd and 12 of 55 of Pt.", "At La, Pd, Zn1, Zn2 and Zn3, a coarser mesh of k-points may change the gradient by up to a quarter, or by 0.04 × 10²¹ V/m² where it is small."], "caution": "Some of these results are doubtful; see the notes after them.", "structure": {"cell": {"a": 4.384, "c": 9.595}, "sites": [["La", "2g", 0, 0.5, 0.2465], ["Pd", "1a", 0, 0, 0], ["Cu", "1b", 0.5, 0.5, 0], ["Cu", "2g", 0, 0.5, 0.6192], ["Zn", "1c", 0.5, 0.5, 0.5], ["Zn", "1d", 0, 0, 0.5], ["Zn", "2g", 0, 0.5, 0.872]], "relaxed_in": "r²SCAN", "starting_structure": "a calculated one from the Alexandria database"}, "values": {"sites": {"La": {"Vzz_1e21_V_per_m2": -0.38, "asymmetry": 0.47, "isotope": "139La", "quadrupole_coupling_size_MHz": 1.9, "highest_NQR_line_MHz": 0.397}, "Pd": {"Vzz_1e21_V_per_m2": 8.43, "asymmetry": 0.0, "isotope": "105Pd", "quadrupole_coupling_size_MHz": 135, "highest_NQR_line_MHz": 40.4}, "Cu1": {"Vzz_1e21_V_per_m2": 2.82, "asymmetry": 0.0, "Vzz_axis": "along c", "isotope": "63Cu", "quadrupole_coupling_size_MHz": 15.0, "highest_NQR_line_MHz": 7.5}, "Cu2": {"Vzz_1e21_V_per_m2": -0.78, "asymmetry": 0.36, "Vzz_axis": "along c (towards a neighbouring Zn)", "isotope": "63Cu", "quadrupole_coupling_size_MHz": 4.15, "highest_NQR_line_MHz": 2.12}, "Zn1": {"Vzz_1e21_V_per_m2": 2.67, "asymmetry": 0.0, "isotope": "67Zn", "quadrupole_coupling_size_MHz": 7.88, "highest_NQR_line_MHz": 2.36}, "Zn2": {"Vzz_1e21_V_per_m2": 1.92, "asymmetry": 0.0, "isotope": "67Zn", "quadrupole_coupling_size_MHz": 5.65, "highest_NQR_line_MHz": 1.7}, "Zn3": {"Vzz_1e21_V_per_m2": -1.37, "asymmetry": 0.97, "isotope": "67Zn", "quadrupole_coupling_size_MHz": 4.05, "highest_NQR_line_MHz": 1.08}}}, "ground_state": {"method": "r²SCAN", "program": "our DFT code", "energy_above_hull_meV_per_atom": 67, "magnetic_order": "none"}, "notes_on_the_results": {"notes": ["At Cu2, a coarser mesh of k-points changes the gradient by 6%.", "By Löwdin's projections, Cu1's d orbitals hold 9.78 electrons, and dxy + dx²−y² − (dxz + dyz)/2 − dz² is +0.01, with z along the axis of Vzz; Cu2's d orbitals hold 9.78 electrons, and dxy + dx²−y² − (dxz + dyz)/2 − dz² is −0.02, with z along the axis of Vzz. These counts move charge from anions to cations, so they compare only between sites with like neighbours, and to about 0.03 electron. A positive imbalance makes Vzz more positive, but uneven p orbitals, which aren't counted, often outweigh it.", "Where the asymmetry is near 1, Vzz's sign and axis say little."]}, "run_times": {"this_property": ["Our DFT code, r²SCAN single point with electric field gradients (10 atoms, 2,028 k-points): 41 s on 16 vCPUs (AMD EPYC).", "Our DFT code, r²SCAN single point with electric field gradients (10 atoms, 1,000 k-points): 1.7 min on 4 vCPUs (Intel Xeon).", "Our DFT code, r²SCAN single point (10 atoms, 486 k-points): 65 s on 4 vCPUs (Intel Xeon).", "Together these used 22 vCPU-minutes."]}}